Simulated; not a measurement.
{"formula": "Hf3ZrS8", "space_group": "R-3m", "property": "point defect", "of": {"defect": "Nb on Zr's site"}, "method": {"name": "r²SCAN+rVV10 supercell at one k-point, searched from several starting structures in PBEsol, corrected for its size, and set against HSE06's band edges", "program": "VASP 6.6.1, with our DFT code for the band edges and the permittivity, and pydefect 0.10.1 for the correction"}, "notes": ["Charges from +1 to −3 were calculated, in a supercell of 48 atoms whose images lie 10.3 Å apart. There, at one mean-value k-point, away from Γ, VASP relaxed 20 defect structures with PBEsol, and then, with r²SCAN+rVV10, the best at each charge that the defect held. A relaxation stops, often at its first step in the second functional, once it is predicted to gain under 4 meV more in the first or 8 meV in the second, and that gain is counted. One that runs out of steps may have up to 50 meV left. The size correction (after Kumagai and Oba) uses a static permittivity of 5 to 38 by axis.", "The remaining notes are on the crystal's structure and ground state.", "The gap in r²SCAN+rVV10 is typically 20 to 30% too narrow, by our tests."], "caution": "Some of these results are doubtful; see the notes after them.", "structure": {"cell": {"a": 7.289, "c": 18.011}, "sites": [["Hf", "9d", 0.5, 0, 0.5], ["Zr", "3b", 0, 0, 0.5], ["S", "6c", 0, 0, 0.2463], ["S", "18h", 0.1653, 0.8347, 0.0868]], "relaxed_in": "r²SCAN+rVV10", "starting_structure": "a calculated one from the Alexandria database"}, "values": {"host_band_gap_eV": 1.7, "stable_charges": [1, 0, -1], "further_charges_may_be_stable": true, "transition_levels": [{"charges": "+1/0", "above_valence_band_eV": 1.09, "below_conduction_band_eV": 0.61, "kind": "electron localised at the defect"}, {"charges": "0/-1", "above_valence_band_eV": null, "below_conduction_band_eV": null}], "formation_energy_with_fermi_level_at_valence_band_top_eV": {"+1": -0.38, "0": 0.71, "-1": 2.31, "-2": 4.22}, "formation_energy_with_fermi_level_in_mid_gap_eV": 0.48, "growth_for_these_energies": {"favours_the_defect": "most", "chemical_potentials_from_elements_at_0_K_eV": {"Nb": -2.95, "Zr": -4.65}, "in_equilibrium_with": ["the phases into which the crystal would decompose, in its place", "solid ZrS₂ from the Materials Project", "solid Nb₂₅S₄₈ from the Materials Project", "solid ZrS₃ from the Materials Project"]}, "unpaired_electrons": {"+1": 0, "0": 1, "-1": 2}, "capture_of_a_carrier": {"charge_before": 0, "captures": "hole", "zero_phonon_line_eV": 1.09, "relaxation_energy_eV": 0.29, "mean_phonon_energy_meV": 32, "huang_rhys_factor": 8.9, "classical_barrier_to_nonradiative_capture_eV": 0.56, "emission_peak_if_radiative_eV": 0.8, "emission_width_at_300_K_eV": 0.3}}, "ground_state": {"method": "r²SCAN+rVV10", "program": "our DFT code", "energy_above_hull_meV_per_atom": 8, "magnetic_order": "none"}, "notes_on_the_results": {"notes": ["Aligned by the mean electrostatic potential, HSE06's valence-band top lies 0.31 eV below r²SCAN+rVV10's, and its conduction-band bottom 0.18 eV above r²SCAN+rVV10's, whose gap is 1.21 eV with the supercell's settings. These values leave out spin–orbit coupling, which hardly changes the ground state's gap. Unless it is said below, a deep level stays put while those edges move, so its depth changes by that edge's shift.", "At the level (+1/0) the electron is localised on a single Nb (one with 6 S neighbours). Its energy is taken from the orbital that it fills, in the distorted cell with that orbital empty, since r²SCAN would spread it out, and moves with the conduction-band bottom from r²SCAN to HSE06. The level (0/−1) isn't settled, since if the localised electron comes out too deep, it comes out too near the conduction band. The crossing (+1/−1) doesn't depend on that, and lies 1.34 eV above the valence-band top.", "At a charge of +1, it has 6 S at 2.48 Å, where Zr had 6 S at 2.56 Å. At a charge of −1, with two unpaired electrons and 77% of the atoms' spin on one Nb, it has 6 S at 2.54 to 2.59 Å, where Zr had 6 S at 2.56 Å. At a charge of 0 the defect has the localised electron. 64% of its orbital is on one Nb. The Nb's 6 bonds to S, of 2.48 Å, lengthen by between 0.00 and 0.05 Å.", "These energies put the crystal 8 meV per atom above its competing phases of other formulas, which is within the functional's error, so it is taken as level with them, which narrows the chemical potentials' range or fixes them.", "At a charge of 0 the defect can capture a hole from the valence-band top, which frees 1.09 eV. The atoms then move, by 1.8 amu^½ Å in mass-weighted distance, and give 0.29 eV to phonons, so the emission peaks at 0.80 eV. Of that relaxation, 0.15 eV is the correction for the cell's size, mostly for the ions' polarisation beyond it. The motion and its forces are only those within the cell. By the forces that set off that motion, the phonons' mean energy is 32 meV, and so the Huang–Rhys factor is 8.9. That makes the band 0.23 eV wide at half its height in the cold, and 0.30 eV at 300 K. The two states' parabolas cross 0.56 eV up, which is the classical barrier to capture without light. Any error in HSE06's gap passes into these energies. Stiff modes rule the phonons' mean energy, so the Huang–Rhys factor is a lower bound. In our tests in GaN, this method's emission peaks were 0.15 to 0.9 eV too low.", "Where Nb has a partly filled d or f shell, its levels are less sure, since r²SCAN misplaces such a shell. At a charge of −3 a state with two unpaired electrons lay lowest in PBEsol, but had some of its charge in a band. So the one that was kept, with no unpaired electrons, may be an excited state, and that charge more stable than it seems.", "These numbers aren't settled, and are only for information. Counted from the valence-band top, the runs put the level (0/−1) at 1.60 eV.", "With the Fermi level at the valence-band top, the formation energy is 6.81 eV at a charge of −3. By these runs that charge is never stable, and in a larger cell the defect may not keep it.", "With the Fermi level less than 0.38 eV above the valence-band top its energy is below zero, so it would form until it had pushed the Fermi level back.", "The charge 0 is stable by only 0.25 eV, which is within this method's error, so it may not be stable at all. Each charge's spin was chosen at a k-point that splits degenerate levels, and in PBEsol unless another came close there, so a higher one may be the true one. Only the nearest neighbours are listed, so longer bonds may be left out."], "on_the_method": {"known_error": "Twenty donors' levels were 0.15 eV from measured ones on average, but the seven deeper than 0.1 eV were 0.4 off and the worst 1.4; formation energies were 0.5 eV off for Schottky and Frenkel pairs, nearly all in halides, and a like calculation of neutral oxygen vacancies was 0.8 eV off."}}, "run_times": {"this_property": ["Our DFT code, r²SCAN single point, 2 runs (12 atoms): 9 s (50 k-points) and 12 s (5×5×5 k-mesh) on 4 vCPUs (AMD EPYC).", "Our DFT code, r²SCAN single point with band energies, 2 runs (12 atoms, 50 k-points): 11 s (bands at 11 k-points) and 16 s (bands at 33 k-points) on 4 vCPUs (AMD EPYC).", "Our DFT code, HSE06 single point with band energies (12 atoms, 4×4×4 k-mesh, bands at 1 k-point): 67 s on 16 vCPUs (AMD EPYC).", "Our DFT code, r²SCAN single point with band energies (12 atoms, 4×4×4 k-mesh, bands at 4 k-points): 7 s on 4 vCPUs (AMD EPYC).", "Our DFT code, r²SCAN DFPT Γ-point phonons, permittivity and Born charges with their ground state (12 atoms, 108 k-points, 6×6×6 k-mesh for the density and further k-points of its own for the field's response): 78 s on 16 vCPUs (AMD EPYC).", "pydefect, finite-size charge corrections, 28 runs: 2 to 5 s each on 4 vCPUs (AMD EPYC), summing to 80 s.", "Its runs, timed or not, include those on the perfect crystal, and any on an element, but not those behind its hull of competing phases."]}}